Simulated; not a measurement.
{"formula": "GeS", "space_group": "Pnma", "property": "core-level shift in X-ray photoemission", "of": {"line": "Ge 3d", "reference": "germanium, in space group 227"}, "method": {"name": "r²SCAN without spin–orbit coupling, with a core electron taken out of one atom in a supercell of 48 atoms, and the valence electrons relaxed (ΔSCF). Our own script subtracts the reference crystal's result", "program": "VASP 6.6.1, with our DFT code and pydefect 0.10.1 for a charged supercell's images", "known_error": "In our tests on 31 lines of mostly covalent crystals with a gap and no oxygen or halogen, it missed the measured shifts by 0.3 eV on average, usually too high, and by about 0.9 in diamond, AlN and ZnS, while in ionic oxides most shifts were about 1 eV too high."}, "notes": ["The hole leaves the supercell charged. The screening part includes a correction of +0.19 eV for its periodic images, with the electrons' permittivity of 10.2 to 11.0 that our DFT code gives in r²SCAN.", "Counted from the valence band's top, as the known error's measurements of such crystals are too, a shift tells as much of that top as of the atom's charge. Counted from the Fermi level, as most spectra are, the line would lie higher by up to that top's real distance from the conduction band. The top is r²SCAN's, whose error differs between kinds of state, so a small shift between two crystals with unlike tops may be the functional's.", "The reference is counted from its valence band's top, so the shift is higher than it would be from its Fermi level, by up to its gap. The reference's hole is corrected for its periodic images, and that is subtracted with it.", "A positive shift is a higher binding energy than the reference's. The initial-state part is from the level's depth in the ground state, and the screening part is positive where the hole is screened less well than in the reference. Satellites, vibrations and surfaces are left out.", "The level's depth is from the crystal's own cell, and the screening part from two runs of the supercell with the same settings, with the hole and without. There the hole's atom is a species of its own, and the others may have softer PAW files.", "The reference was calculated at its measured structure.", "The remaining notes are on the crystal's structure and ground state.", "The gap in r²SCAN+rVV10 is typically 20 to 30% too narrow, by our tests."], "values": {"binding_energy_from_the_valence_band_top_eV": 29.92, "binding_energy_shift_eV": 0.56, "initial_state_part_eV": 0.03, "screening_part_eV": 0.53, "counted_from": "the valence band's top", "reference_counted_from": "the valence band's top"}, "structure": {"cell": {"a": 10.573, "b": 3.605, "c": 4.424}, "sites": [["Ge", "4c", 0.1244, 0.25, 0.1302], ["S", "4c", 0.3476, 0.25, 0.9902]], "relaxed_in": "r²SCAN+rVV10", "starting_structure": "a measured one from the Crystallography Open Database"}, "ground_state": {"method": "r²SCAN+rVV10", "program": "our DFT code", "energy_above_hull_meV_per_atom": 20, "magnetic_order": "none"}, "repeats": [{"of": "a core-hole calculation", "report": ["Binding energies of Ge 3d5/2 by our DFT code in r²SCAN, with a hole in the same supercell and on the same scale: Ge 29.68 eV. Their zero is corrected by VASP's finer mesh of k-points, so this doesn't check where that lies. Less VASP's initial-state estimate, they leave a mean screening shift of +0.29 eV. Whether the crystal is treated as a metal is taken from VASP.", "The second screening shift is our DFT code's whole shift less VASP's initial-state estimate, so it includes any difference between the codes' ground-state levels."], "run_times": {"this_calculation": ["Our DFT code, r²SCAN ΔSCF core-level binding energy from a ground state and a core-hole run, 2 runs: 24 s (32 atoms, 3×3×3 k-mesh) and 46 s (48 atoms, 8 k-points) on 16 vCPUs (AMD EPYC)."]}}], "run_times": {"this_property": ["Our DFT code, r²SCAN DFPT permittivity and Born charges with their ground state (8 atoms, 120 k-points, 576-point k-mesh for the density and further k-points of its own for the field's response): 35 s on 16 vCPUs (AMD EPYC).", "Our DFT code, r²SCAN DFPT permittivity and Born charges with their ground state (2 atoms, 9×9×9 k-mesh, further k-points of its own for the field's response): 6 s on 4 vCPUs (AMD EPYC).", "pydefect, image-charge correction, 2 runs: 2 to 3 s each on 4 vCPUs (AMD EPYC).", "Its runs, timed or not, include those on its reference."]}}